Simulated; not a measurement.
{"formula": "Co4MnSe8", "space_group": "F-43m", "property": "Bader charges", "method": {"name": "r²SCAN, with Bader's analysis of the density", "program": "our DFT code", "known_error": "In our tests on over 100 crystals, our DFT code's and VASP's mean charges of an element differed by 0.01 e in the median, and by about 0.3 e at most, in perchlorates, where our DFT code's match a calculation with all the electrons."}, "notes": ["Sites are numbered by element in the order of the structure's list, and are given only where an element's atoms differ by 0.05 e or more.", "A Bader charge is not an oxidation state: in a salt it's usually smaller, and in an alloy it also counts how the atoms share the space.", "Our own script averages the atoms' charges, and gives any maximum of the density on a bond between two like atoms of a non-metal or metalloid to those atoms.", "Electrons between the atoms, as in an electride, count as an atom's unless the density has a maximum there.", "The remaining notes are on the crystal's structure and ground state.", "Without a U, r²SCAN can turn an insulating sulfide or selenide with moments into a metal, as r²SCAN did GaV₄S₈ in our tests, though most such metals had no gap in HSE06 either.", "r²SCAN can give a metal moments that are too large, or that the real one lacks, and can choose the wrong order."], "caution": "The crystal's structure or ground state is in some doubt; see the notes after the results.", "values": {"mean_charges_e": {"Co": 0.57, "Mn": 1.06, "Se": -0.42}, "charges_of_unlike_sites_e": {"Se1": -0.54, "Se2": -0.29}, "mean_basin_volumes_Å3": {"Co": 10.4, "Mn": 14.2, "Se": 24.6}}, "structure": {"cell": {"a": 10.031}, "sites": [["Co", "16e", 0.3785, 0.3785, 0.3785], ["Mn", "4a", 0, 0, 0], ["Se", "16e", 0.138, 0.138, 0.138], ["Se", "16e", 0.6117, 0.6117, 0.6117]], "relaxed_in": "r²SCAN", "starting_structure": "a calculated one from the Alexandria database"}, "ground_state": {"method": "r²SCAN", "program": "our DFT code", "energy_above_hull_meV_per_atom": 42, "magnetic_order": "ferromagnetic"}, "notes_on_the_results": {"notes": ["The remaining notes are on the crystal's structure and ground state.", "The Mn ions lie on a symmetry axis and, by a rough count from the net moment, may have their d level partly filled. Uniform strains that split it led to no clearly lower state, but no run started from a Jahn–Teller distortion that alternates from ion to ion. So r²SCAN could have missed a gap that needs such a distortion, or an order of the orbitals or charges."]}, "run_times": {"this_property": ["Our DFT code, r²SCAN single point with Bader charges (13 atoms, 432 k-points, spin-polarised): 1.7 min on 4 vCPUs (AMD EPYC)."]}}